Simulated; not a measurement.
{"formula": "WSb2O6", "space_group": "P-1", "property": "point defect", "of": {"defect": "Sb on W's site", "site": ["W", "2i", 0.2681, 0.7734, -0.0002]}, "method": {"name": "DD-RSH-CAM supercell at one k-point, with the atoms held where r²SCAN left them after a search in PBEsol, and corrected for its size", "program": "VASP 6.6.1, with our DFT code for the band gap and the permittivities, and pydefect 0.10.1 for the correction"}, "notes": ["Only the nearest neighbours are listed, so longer bonds may be left out.", "The remaining notes are on the crystal's structure and ground state.", "The gap in r²SCAN is typically 20 to 30% too narrow, by our tests."], "values": {"host_band_gap_eV": 2.97, "stable_charges": [0, -1], "further_charges_may_be_stable": true, "transition_levels": [{"charges": "0/-1", "above_valence_band_eV": 0.78, "below_conduction_band_eV": 2.19}]}, "structure": {"cell": {"a": 7.471, "b": 7.501, "c": 10.252, "alpha": 70.81, "beta": 71.17, "gamma": 83.31}, "sites": [["W", "2i", 0.2277, 0.2714, 0.0107], ["W", "2i", 0.2681, 0.7734, -0.0002], ["Sb", "2i", 0.0683, 0.1255, 0.671], ["Sb", "2i", 0.1279, 0.5683, 0.6682], ["Sb", "2i", 0.3787, 0.9235, 0.3335], ["Sb", "2i", 0.425, 0.374, 0.3319], ["O", "2i", 0.0246, 0.7439, 0.9432], ["O", "2i", 0.0895, 0.7337, 0.1866], ["O", "2i", 0.1241, 0.8023, 0.434], ["O", "2i", 0.1942, 0.3774, 0.5635], ["O", "2i", 0.2424, 0.0895, 0.1852], ["O", "2i", 0.2504, 0.4747, 0.0599], ["O", "2i", 0.2453, 0.0253, 0.9435], ["O", "2i", 0.2659, 0.4031, 0.813], ["O", "2i", 0.3079, 0.1173, 0.4354], ["O", "2i", 0.3833, 0.69, 0.5626], ["O", "2i", 0.4011, 0.7576, 0.8147], ["O", "2i", 0.4749, 0.7541, 0.0577]], "relaxed_in": "r²SCAN", "starting_structure": "a calculated one from the Materials Cloud three-dimensional crystals database, as copied in the data set Massive Atomic Diversity"}, "ground_state": {"method": "r²SCAN", "program": "our DFT code", "energy_above_hull_meV_per_atom": 0, "magnetic_order": "none"}, "notes_on_the_results": {"notes": ["Charges from +1 to −1 were calculated, in a supercell of 72 atoms whose images lie 10.0 Å apart. There, at one mean-value k-point, away from Γ, VASP relaxed ten defect structures with PBEsol, and then, with r²SCAN, the best at each charge that the defect held. A relaxation stops, often at its first step in the second functional, once it is predicted to gain under 4 meV more in the first or 8 meV in the second, and that gain is counted. One that runs out of steps may have up to 50 meV left. The size correction (after Kumagai and Oba) uses a static permittivity of 19 to 76 by axis. Of two sites it is on the one that is lowest at a charge of −1, by 0.03 eV in PBEsol. Its other charges were started only there, and on another site its levels may differ.", "VASP then ran DD-RSH-CAM on two of the defect's structures and on the perfect cell, with the atoms held. Those are the states that were stable in r²SCAN or might become so, and the hybrid hasn't tested any other charge. The valence-band top is the perfect cell's highest level, moved by r²SCAN's step from its k-point to the true top, and the gap of 3.0 eV is DD-RSH-CAM's by our DFT code. These values leave out spin–orbit coupling, which narrows the ground state's gap by 0.02 eV. DD-RSH-CAM's share of exact exchange falls from 100% at short range to 19% at long range, which is the inverse of the crystal's electronic permittivity, and is half way between at 0.4 Å. Where a band edge is made of d levels whose shell isn't full, DD-RSH-CAM's gap can be far too wide: by 1 to 3 eV in the monoxides from MnO to NiO (Liu et al., 2020, J. Phys.: Condens. Matter 32, 015502). In our tests it is 0.7 eV too wide in TiO₂, whose shell is empty, and in LiCoO₂, whose cobalt has no moment, it is 6.5 eV where HSE06 gives 4.2.", "As the Fermi level rises through the gap, the defect's charge goes from 0 to −1. (0/−1) lies 0.78 eV above the valence-band top and 2.19 eV below the conduction-band bottom. No positive state was found to be stable in the gap (but no starting structure put a second hole into the first one's distortion).", "Counting from the valence-band top, the study from r²SCAN's energies, in HSE06's gap of 2.4 eV, has (0/−1) at 0.55 eV. That puts (0/−1) 1.89 eV below HSE06's conduction-band bottom. That study's energy at a charge of 0 isn't plain r²SCAN's, whose self-interaction tends to spread a carrier. The trapped hole's energy is taken from its orbital, as calculated in the same structure without that carrier.", "At a charge of −1, it has 6 O at 1.96 to 2.06 Å, where W had 6 O at 1.79 to 2.14 Å. At a charge of 0, with one unpaired electron and 59% of the atoms' spin on one Sb and two O, it has 6 O at 1.94 to 2.05 Å, where W had 6 O at 1.79 to 2.14 Å.", "With self-interaction taken out, the study in r²SCAN traps a hole 0.55 eV from the valence-band top, at a charge of 0. Methods can differ by half an eV or more on such a carrier, even on one structure."], "on_the_method": {"known_error": "This sort of defect wasn't checked systematically, but donors' levels deeper than 0.1 eV were 0.4 eV from measured ones on average, and anion vacancies' 0.2 eV."}}, "run_times": {"this_property": ["Our DFT code, r²SCAN DFPT permittivity and Born charges with their ground state (36 atoms, 40 k-points, further k-points of its own for the field's response): 3.0 min on 16 vCPUs (AMD EPYC).", "Our DFT code, RPA@r²SCAN dielectric matrix at one q-point with its ground state (36 atoms, 2 k-points, 2,142 empty bands, 100 eV screening cutoff): 3.4 min on 16 vCPUs (Intel Xeon).", "Our DFT code, DD-RSH-CAM single point (36 atoms, 18 k-points): 3.0 min on 32 vCPUs (Intel Xeon).", "Our DFT code, r²SCAN single point (36 atoms, 18 k-points): 23 s on 4 vCPUs (Intel Xeon 6975P-C).", "Our DFT code, HSE06 single point (36 atoms, 18 k-points): 93 s on 32 vCPUs (AMD EPYC).", "Our DFT code, r²SCAN single point with band energies (36 atoms, 45 k-points, bands at 4 k-points): 56 s on 4 vCPUs (Intel Xeon 6975P-C).", "Our DFT code, r²SCAN DFPT Γ-point phonons, permittivity and Born charges with their ground state (36 atoms, 40 k-points, further k-points of its own for the field's response): 6.6 min on 16 vCPUs (AMD EPYC).", "Our DFT code, r²SCAN DFPT Γ-point phonons with their ground state (36 atoms, 140 k-points): 23 min on 16 vCPUs (AMD EPYC).", "pydefect, finite-size charge corrections, 19 runs: 2 to 3 s each on 4 vCPUs, summing to 46 s.", "Its runs, timed or not, include those on the perfect crystal, and the semilocal search for the defect's structures."]}}